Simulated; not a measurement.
{"formula": "NaBeInCl4", "space_group": "P2_1/m", "property": "effective masses", "method": {"name": "r²SCAN+rVV10 without spin–orbit coupling or phonons, as the bare bands' conductivity masses, averaged over each edge's carriers at 300 K", "program": "The DFT code and BoltzTraP2 26.3.1", "known_error": "In our tests against HSE06 with spin–orbit coupling, r²SCAN's mean masses were 8% off for the electrons of 12 semiconductors and 13% off for the holes of nine, which were mostly too light."}, "notes": ["A carrier's mass is the harmonic mean over directions.", "The distance to the next band is the least at one k-point, among the states within 0.1 eV of the edge.", "Spin–orbit coupling on its heavy atoms can change the masses markedly.", "Coordinates of k are in the reciprocal axes of the conventional cell.", "The remaining notes are on the crystal's structure and ground state.", "The gap of a halide in r²SCAN+rVV10 is typically 25 to 35% too narrow, by our tests."], "values": {"electron_mass_mₑ": 0.95, "electron_masses_by_direction_mₑ": {"along c": 0.76, "along b": 1.1, "normal to the bc plane": 1.1}, "electron_density_of_states_mass_mₑ": 0.93, "effective_density_of_conduction_states_at_300_K_per_cm3": 2.2e+19, "conduction_bottom_at": "Γ", "distance_to_the_next_conduction_band_eV": 0.56, "hole_mass_mₑ": 1.1, "hole_masses_by_direction_mₑ": {"normal to the ab plane": 0.8, "along b": 0.99, "along a": 2.5}, "hole_density_of_states_mass_mₑ": 1.9, "effective_density_of_valence_states_at_300_K_per_cm3": 6.5e+19, "valence_top_at": "near k = (0, 0.42, 0.5)", "distance_to_the_next_valence_band_eV": 0.0}, "structure": {"cell": {"a": 6.253, "b": 6.638, "c": 8.506, "beta": 109.62}, "sites": [["Na", "2e", 0.224, 0.25, 0.051], ["Be", "2e", 0.7945, 0.25, 0.1864], ["In", "2e", 0.2723, 0.25, 0.582], ["Cl", "2e", 0.5934, 0.25, 0.9444], ["Cl", "2e", 0.6123, 0.25, 0.3426], ["Cl", "4f", -0.0014, 0.5055, 0.7706]], "relaxed_in": "r²SCAN+rVV10", "starting_structure": "a calculated one from the Alexandria database"}, "ground_state": {"method": "r²SCAN+rVV10", "program": "dft", "energy_above_hull_meV_per_atom": 10, "magnetic_order": "none"}, "run_times": {"this_property": ["r²SCAN+rVV10 single point with band energies, 6 runs (14 atoms, 30 k-points): from 9 s (bands at 320 k-points) to 33 s (bands at 283 k-points) on 16 vCPUs, summing to 1.7 min.", "r²SCAN+rVV10 single point with band energies (14 atoms, 30 k-points, bands at 1 k-point): 12 s on 4 vCPUs (Intel Xeon).", "BoltzTraP2, band interpolation and Boltzmann transport (14 atoms, 4 bands, 685 irreducible k-points): 28 s on 4 vCPUs (AMD EPYC).", "Together these used 30 vCPU-minutes."]}}